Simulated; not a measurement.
{"material": "amorphous La₅₃Hf₄₇ oxide", "family": "optical oxide films and glasses", "design": {"base": "La", "second": "Hf", "second_percent": 47, "third": null, "third_percent": 0, "fourth": null, "fourth_percent": 0}, "nominal_atomic_percent": {"Hf": 17.18, "La": 19.38, "O": 63.44}, "method": "One cell of this glass, which learned potentials quenched from the melt and DFT then relaxed. One cell's values scatter about the glass's. Springs kept the hot anions from pairing. So fast a quench leaves more disorder than a real glass has, and the composition may really crystallise or unmix. VASP then calculated the cells in r²SCAN+rVV10 at one k-point, without spin. A learned potential proposes how the ions follow a strain or a field, and directions in which it slides are pinned. That can leave one cell's modulus a fifth too high. The moduli are Voigt's averages, an upper bound. Neighbours are counted within 1.32 times the cation's usual distance to its three nearest anions, and their means are over the cations. The mean bond length averages each kind of bond's median. The formation energy is from the elements' crystals and molecules, with no correction. The electrons' responses are plain r²SCAN's. The spectrum is of independent electrons on a finer mesh, with the empty bands raised by HSE06's shift. Tauc's line is fitted where α is 30,000 to 200,000 per cm, and no gap is given where it ends well below the cells' lowest transitions. The index is at 633 nm, from ε∞ in a finite field, with that spectrum's dispersion.", "check_against_measurements": {"summary": "Against measurements on dense films and bulk glasses of oxides and oxynitrides, this method's mean error, and its root-mean-square error in a change, were: density 1% low and 5% (45 cases); Young's modulus 18% low and 21% (29 cases); index 1% high and 3% (34 cases); dielectric constant κ 3% low and 37% (76 cases); Tauc gap 13% low and 23% (31 cases, and 1 with no value). Over amorphous materials of all sorts, they were 1% high and 2% for 50 bond lengths, and 1% high and 13% for 53 coordination numbers. No formation energy or thermal conductivity was compared.", "properties": {"density": {"bar": "met", "least_change_taken_as_resolved": "12%"}, "Young's modulus": {"bar": "missed, with an error in a change of 21% (23% among films), against a bar of 11% and 64% for predicting no change", "least_change_taken_as_resolved": "26%"}, "refractive index": {"bar": "missed, with an error in a change of 4.1% among films, against a bar of 3.5% and 19% for predicting no change", "least_change_taken_as_resolved": "7%"}, "dielectric constant κ": {"bar": "missed, with an error in a change of 37% (45% among films), against a bar of 15% and 90% for predicting no change", "least_change_taken_as_resolved": "57%"}, "Tauc gap": {"bar": "missed, with an error in a change of 23%, against a bar of 9% and 39% for predicting no change", "least_change_taken_as_resolved": "26%"}, "mean bond length": {"bar": "missed, with an error in a change of 2.7% among films, against a bar of 2% and 22% for predicting no change", "least_change_taken_as_resolved": "4%"}, "mean coordination number": {"bar": "missed, with an error in a change of 13% (15% among films), against a bar of 10% and 69% for predicting no change", "least_change_taken_as_resolved": "17%"}}}, "known_limit": "In the comparison with measurements, five of nine films with much La or Zr had a calculated κ of 1.6 to 1.8 times the measured one, though two of LaLuO₃ had a third too little. So a rise in κ that comes from adding either may not be real.", "atoms_in_the_cell": {"Hf": 17, "La": 20, "O": 64}, "density_g_per_cm3": 7.285, "youngs_modulus_gpa": 98.859, "mean_coordination": 6.459, "mean_bond_length_angstrom": 2.313, "formation_energy_ev_per_atom": -3.746, "static_dielectric_constant": 19.39, "refractive_index": 2.024, "tauc_gap_ev": 5.316, "bulk_modulus_gpa": 96.141, "shear_modulus_gpa": 37.203, "electronic_dielectric_constant": 3.978, "hse06_gap_between_levels_at_gamma_ev": 5.011, "failures": [], "structure_from_the_learned_potential": {"cubic_cell_side_angstrom": 11.646, "positions_angstrom": {"Hf": [[10.649, 8.246, 10.191], [5.484, 9.884, 1.07], [10.979, 0.295, 10.171], [11.047, 5.4, 2.376], [2.582, 10.415, 2.687], [1.314, 6.288, 7.746], [11.413, 2.293, 1.704], [11.28, 10.136, 1.359], [4.077, 10.648, 5.823], [4.809, 8.029, 3.745], [8.507, 2.148, 9.215], [4.482, 1.372, 8.026], [4.311, 7.958, 9.11], [11.234, 4.594, 5.572], [9.565, 11.146, 7.392], [6.811, 8.337, 6.43], [5.526, 6.624, 0.386]], "La": [[3.057, 1.022, 11.373], [4.329, 4.915, 5.565], [8.141, 10.327, 4.096], [8.257, 0.555, 0.976], [10.773, 4.735, 9.926], [1.483, 7.442, 4.313], [9.914, 1.64, 4.59], [3.608, 4.447, 9.713], [1.021, 2.08, 8.066], [6.605, 10.678, 9.251], [1.698, 10.101, 8.236], [2.059, 7.881, 0.355], [7.435, 6.064, 9.122], [1.883, 2.021, 4.27], [7.636, 4.014, 1.215], [10.152, 7.88, 6.464], [3.247, 4.451, 1.86], [5.46, 1.245, 3.303], [7.072, 2.497, 6.277], [7.999, 5.775, 4.486]], "O": [[1.315, 0.25, 9.964], [11.413, 11.628, 8.048], [2.792, 0.326, 7.033], [1.183, 6.305, 2.161], [5.516, 5.17, 1.761], [3.576, 6.479, 3.798], [8.316, 8.21, 4.915], [5.726, 9.576, 5.033], [0.931, 8.048, 6.743], [10.033, 10.892, 5.502], [6.539, 2.027, 1.644], [3.634, 8.859, 1.994], [3.765, 3.228, 11.591], [5.301, 0.56, 6.263], [4.804, 3.332, 7.351], [0.81, 9.375, 2.967], [3.93, 9.416, 7.428], [1.263, 4.472, 8.87], [2.634, 8.792, 9.852], [5.067, 8.562, 11.094], [6.205, 8.292, 8.392], [9.462, 2.316, 2.33], [9.049, 1.435, 7.133], [6.579, 10.86, 2.469], [11.362, 8.216, 0.54], [6.612, 1.566, 8.597], [8.951, 0.079, 9.452], [5.791, 6.955, 5.213], [7.843, 10.02, 7.063], [8.052, 6.801, 6.966], [3.473, 6.119, 0.136], [10.958, 0.762, 0.501], [1.825, 2.388, 1.79], [8.646, 4.083, 8.768], [7.576, 1.075, 4.47], [4.538, 0.014, 9.522], [1.627, 5.352, 5.907], [5.202, 6.226, 9.867], [10.709, 2.282, 9.555], [9.332, 3.954, 5.37], [1.561, 10.761, 0.967], [6.802, 10.706, 11.462], [10.323, 9.196, 8.402], [0.489, 7.048, 9.611], [0.261, 2.696, 5.947], [11.631, 3.851, 3.486], [10.518, 10.167, 11.012], [11.142, 4.19, 0.726], [3.774, 3.261, 3.949], [5.998, 8.034, 2.036], [3.308, 6.495, 8.06], [10.958, 5.705, 7.27], [3.275, 0.078, 4.136], [8.313, 2.441, 11.14], [9.585, 10.588, 2.266], [7.235, 5.854, 11.457], [10.907, 6.317, 4.428], [3.206, 9.181, 4.505], [3.042, 2.247, 9.129], [4.143, 11.382, 1.496], [9.436, 6.755, 10.099], [9.052, 5.544, 2.426], [6.412, 4.161, 4.89], [0.093, 1.007, 3.287]]}}, "structure_relaxed_by_dft": {"cubic_cell_side_angstrom": 11.593, "positions_angstrom": {"Hf": [[10.565, 8.107, 10.17], [5.483, 9.885, 1.08], [10.979, 0.31, 10.153], [10.989, 5.434, 2.319], [2.579, 10.402, 2.637], [1.301, 6.253, 7.704], [11.343, 2.29, 1.699], [11.21, 10.043, 1.357], [4.044, 10.624, 5.791], [4.768, 8.005, 3.707], [8.467, 2.066, 9.196], [4.527, 1.366, 7.984], [4.298, 7.911, 9.051], [11.18, 4.575, 5.505], [9.514, 11.0, 7.412], [6.748, 8.287, 6.388], [5.499, 6.663, 0.376]], "La": [[3.092, 1.088, 11.348], [4.292, 4.917, 5.557], [8.074, 10.282, 4.097], [8.188, 0.622, 1.028], [10.734, 4.647, 9.869], [1.467, 7.44, 4.306], [9.886, 1.589, 4.613], [3.604, 4.443, 9.651], [1.053, 2.045, 8.015], [6.542, 10.551, 9.249], [1.727, 10.071, 8.28], [1.951, 7.851, 0.368], [7.377, 5.954, 9.027], [1.867, 2.018, 4.229], [7.579, 4.054, 1.207], [10.078, 7.843, 6.413], [3.221, 4.499, 1.869], [5.472, 1.359, 3.415], [7.151, 2.624, 6.353], [7.922, 5.754, 4.428]], "O": [[1.352, 0.437, 9.919], [11.383, 11.489, 8.058], [2.772, 0.33, 6.981], [1.213, 6.28, 2.143], [5.498, 5.259, 1.809], [3.525, 6.461, 3.783], [8.235, 8.152, 4.864], [5.685, 9.52, 4.988], [0.928, 8.036, 6.766], [10.02, 10.67, 5.541], [6.466, 2.097, 1.662], [3.617, 8.822, 1.956], [3.793, 3.28, 11.556], [5.287, 0.572, 6.197], [4.894, 3.36, 7.363], [0.815, 9.293, 2.887], [3.956, 9.359, 7.405], [1.268, 4.442, 8.835], [2.642, 8.714, 9.843], [5.141, 8.593, 10.995], [6.207, 8.196, 8.349], [9.42, 2.346, 2.359], [9.052, 1.344, 7.138], [6.523, 10.891, 2.493], [11.078, 8.055, 0.644], [6.586, 1.451, 8.589], [8.956, 0.006, 9.512], [5.716, 6.909, 5.197], [7.741, 9.986, 7.017], [7.995, 6.728, 6.885], [3.448, 6.177, 0.142], [10.801, 0.735, 0.522], [1.812, 2.389, 1.748], [8.376, 3.912, 8.476], [7.593, 1.088, 4.502], [4.487, 11.566, 9.453], [1.622, 5.33, 5.87], [5.172, 6.202, 9.823], [10.647, 2.283, 9.466], [9.282, 3.923, 5.338], [1.534, 10.749, 0.957], [6.819, 10.703, 11.443], [10.103, 9.058, 8.405], [0.494, 6.997, 9.625], [0.257, 2.677, 5.899], [11.584, 3.858, 3.432], [10.999, 10.025, 10.82], [11.088, 4.187, 0.688], [3.73, 3.282, 3.942], [5.996, 8.057, 2.033], [3.302, 6.449, 7.983], [10.91, 5.656, 7.233], [3.283, 0.108, 4.101], [8.3, 2.532, 11.088], [9.499, 10.507, 2.214], [7.181, 5.852, 11.387], [10.843, 6.305, 4.382], [3.174, 9.166, 4.469], [3.092, 2.268, 9.057], [4.109, 11.344, 1.473], [9.382, 6.562, 10.01], [9.002, 5.561, 2.396], [6.354, 4.099, 4.826], [0.095, 0.962, 3.246]]}}, "run_times": ["melt and quench on the learned potential PET-MAD-S 1.6 (with VASP's single points, to correct its pressure), 6 runs (96 to 104 atoms): 5,594 to 16,414 s each on 4 vCPUs (AMD EPYC, Intel Xeon).", "r²SCAN+rVV10 relaxation in VASP, 6 runs (96 to 104 atoms): 722 to 2,689 s each on 16 vCPUs (AMD EPYC).", "r²SCAN response to a field in VASP, 4 runs (101 to 104 atoms): 2,859 to 4,791 s each on 16 vCPUs (AMD EPYC, Intel Xeon).", "r²SCAN response to a field in VASP (again, by damped steps, as the Born charges had missed their sum rule) (101 atoms): 3,139 s on 16 vCPUs (AMD EPYC).", "r²SCAN+rVV10 force constants in VASP, 4 runs (101 to 104 atoms): 1,064 to 2,738 s each on 16 vCPUs (AMD EPYC, Intel Xeon).", "r²SCAN+rVV10 elastic constants in VASP, 6 runs (96 to 104 atoms): 2,030 to 4,405 s each on 16 vCPUs (AMD EPYC, Intel Xeon).", "HSE06 levels in VASP, 4 runs (101 to 104 atoms): 314 to 857 s each on 16 vCPUs (AMD EPYC).", "r²SCAN optical spectrum in VASP, 4 runs (101 to 104 atoms): 1,034 to 2,179 s each on 16 vCPUs (AMD EPYC)."]}